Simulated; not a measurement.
{"formula": "MnCO3", "space_group": "R-3c", "property": "relaxed structure and ground state", "method": {"name": "PBE+D3", "program": "dft", "in_general": "The crystal is relaxed with density functional theory in a plane-wave PAW code, using PBE+D3, with spin. That is PBE, a GGA functional, with the D3(BJ) correction for dispersion forces. DFT starts from a learned potential's guess (PET-MAD or PET-OMat) where that lies near the starting structure, and from the starting structure too where the guess goes far. A few collinear magnetic orders are tried wherever a moment survives, and the relaxation keeps the starting symmetry unless such an order lowers it. All this is at 0 K, for perfectly ordered crystals, without zero-point energy, spin–orbit coupling or a Hubbard U."}, "caution": "Some of these results are doubtful; see the notes after them.", "values": {"volume_Å3_per_atom": 10.24, "density_g_per_cm3": 3.73, "formation_energy_eV_per_atom": -1.488, "band_gap_eV": 2.3, "least_direct_gap_eV": 2.33, "magnetic_order": "antiferromagnetic", "net_spin_moment_μB_per_formula_unit": 0.0, "largest_atomic_spin_moment_μB": 4.16}, "structure": {"cell": {"a": 4.778, "c": 15.53}, "sites": [["Mn", "6b", 0, 0, 0], ["C", "6a", 0, 0, 0.25], ["O", "18e", 0.2709, 0, 0.25]], "relaxed_in": "PBE+D3", "starting_structure": "a measured one from the Crystallography Open Database", "before_relaxation": {"space_group": "R-3c", "cell": {"a": 4.773, "c": 15.642}, "sites": [["Mn", "6b", 0, 0, 0], ["C", "6a", 0, 0, 0.25], ["O", "18e", 0.2695, 0, 0.25]]}}, "measured": ["Measured at an unlisted temperature: a = 4.773 Å and c = 15.642 Å (Maslen et al., Acta Crystallographica B, 1995; COD 2101387). The relaxed volume is 0.5% smaller. In the measured cell, the relaxed fractional coordinates put every atom within 0.01 Å of its measured place."], "notes_on_the_results": {"notes": ["Relaxed MnCO₃: space group R-3c, 10 atoms in the primitive cell, 10.24 Å³ per atom, 3.73 g/cm³", "Neighbours: Mn has 6 O at 2.19 Å [MnO₆ octahedron]. C has 3 O at 1.29 Å. O has 1 C at 1.29 Å and 2 Mn at 2.19 Å. The shortest Mn–Mn distance is 3.78 Å.", "Formation energy: −1.488 eV per atom, from antiferromagnetic γ-Mn (space group I4/mmm, not its usual form), graphite (space group P6_3/mmc) and O₂ molecules.", "D3's coefficients for Mn aren't steady in this crystal. As its lengths go from 85% to 102%, their change moves D3's energy by 69 meV per atom, by the program s-dftd3. In our tests of HSE06+D3, crystals in which it moved by over 8 meV per atom typically came out 2% larger in volume than in r²SCAN+rVV10, and others 3% smaller. So this cell and its energy may be false.", "Magnetism: antiferromagnetic, with no net moment. Spins are opposed in all of the Mn–Mn pairs at 3.78 Å and in none at 4.78 Å. The spins form alternating (001) layers, 2.6 Å apart. The moments within atomic spheres, whose radii are about 0.4 of each atom's shortest bond and so grow with it, are Mn ±4.16 μB.", "This is the lowest state found from six collinear starts. On the structure relaxed from parallel spins, rougher runs with fewer k-points give the states these energies in meV per Mn, by the share of Mn–Mn pairs that are opposed: this order (all at 3.79 Å and none at 4.79 Å), −41; 2/3 at 3.79 Å and 2/3 at 4.79 Å, −29; half at 3.79 Å and 2/3 at 4.79 Å, −26; 1/3 at 3.79 Å and 2/3 at 4.79 Å, −23; parallel, 0. With each relaxed and with the full k-points, this state lies 42 meV per Mn below parallel spins. The list leaves out further states, from −21 up.", "Band gap (PBE+D3): 2.30 eV, indirect, from the zone-boundary point k = (0.5, 0, 0.5) to the zone-boundary point k = (0, 0, 1.5). The least direct gap is 2.33 eV, at the zone-boundary point k = (0, 0, 1.5). Here k is in the reciprocal axes of the conventional cell."], "on_the_method": {"caveats": ["D3's coefficients for Mn aren't steady in this crystal. As its lengths go from 85% to 102%, their change moves D3's energy by 69 meV per atom, by the program s-dftd3. In our tests of HSE06+D3, crystals in which it moved by over 8 meV per atom typically came out 2% larger in volume than in r²SCAN+rVV10, and others 3% smaller. So this cell and its energy may be false.", "D3's coefficients change steeply with this crystal's size, which may have given it a false cell, energy, modulus or magnetic order."]}}, "run_times": {"this_calculation": ["PBE+D3 single point, 9 runs (spin-polarised): from 4 s (10 atoms, 4×4×4 k-mesh, light settings) to 18 s (10 atoms, 432 k-points) on 4 vCPUs (Intel Xeon), summing to 84 s.", "PBE+D3 relaxation, 2 runs (10 atoms, 108 k-points, spin-polarised): 17 s (5 steps) and 21 s (4 steps) on 4 vCPUs (Intel Xeon).", "PBE+D3 single point with band energies (10 atoms, 432 k-points, bands at 140 k-points, spin-polarised): 4 s on 16 vCPUs (AMD EPYC).", "PBE+D3 single point with band energies (10 atoms, 432 k-points, bands at 51 k-points, spin-polarised): 21 s on 4 vCPUs (Intel Xeon).", "s-dftd3, D3 dispersion energies at several volumes (10 atoms): 1 s on 4 vCPUs (AMD EPYC).", "Together these used 11 vCPU-minutes."]}}